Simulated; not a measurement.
{"formula": "C27H18Br2", "space_group": "C2", "property": "refractive index and optical absorption", "method": {"name": "r²SCAN+rVV10 by independent particles, moved to HSE06's gap, without excitons, local fields, phonons or spin–orbit coupling", "program": "dft", "known_error": "In our tests on three crystals of molecules or rare-gas atoms the refractive index was 6 to 9% too high, partly because their relaxed cells are denser than the measured ones."}, "notes": ["Local fields, which are strong in a molecule or a molecular ion, would lower the index most along its bonds, and can halve the birefringence.", "The onsets rest on HSE06's gap, which is too narrow in such crystals, and leave out excitons, which lower a real edge and so take back much of that error, or reverse it. In our two tests, that gap lay 0.3 and 0.4 eV above the measured edge of absorption.", "The remaining notes are on the crystal's structure and ground state.", "In a crystal of molecules, the gap in r²SCAN+rVV10 was typically 35 to 45% narrower than by G₀W₀ in our tests."], "structure": {"cell": {"a": 14.291, "b": 7.657, "c": 10.211, "beta": 106.8}, "sites": [["C", "2a", 0, 0, 0], ["C", "4c", 0.0159, 0.7046, 0.8012], ["C", "4c", 0.0138, 0.8785, 0.2224], ["C", "4c", 0.0187, 0.5765, 0.2971], ["C", "4c", 0.0264, 0.0096, 0.8874], ["C", "4c", 0.0801, 0.9184, 0.3485], ["C", "4c", 0.0846, 0.6207, 0.422], ["C", "4c", 0.0989, 0.1406, 0.8726], ["C", "4c", 0.1155, 0.7926, 0.4483], ["C", "4c", 0.1299, 0.2723, 0.9711], ["C", "4c", 0.1378, 0.1362, 0.7619], ["C", "4c", 0.1992, 0.3936, 0.9603], ["C", "4c", 0.2076, 0.258, 0.7517], ["C", "4c", 0.2388, 0.3866, 0.8507], ["H", "4c", 0.0065, 0.4432, 0.7239], ["H", "4c", 0.0677, 0.6717, 0.8986], ["H", "4c", 0.0992, 0.2787, 0.0566], ["H", "4c", 0.1117, 0.5226, 0.5004], ["H", "4c", 0.1139, 0.0365, 0.684], ["H", "4c", 0.1675, 0.8279, 0.5448], ["H", "4c", 0.2069, 0.9816, 0.1575], ["H", "4c", 0.2222, 0.4947, 0.0372], ["H", "4c", 0.2381, 0.2512, 0.6662], ["Br", "4c", 0.1282, 0.1506, 0.3835]], "relaxed_in": "r²SCAN+rVV10", "starting_structure": "a measured one from the Crystallography Open Database"}, "values": {"refractive_index_at_long_wavelengths": 1.82, "electronic_permittivity": 3.32, "refractive_index_at_589_nm": 1.88, "refractive_index_at_589_nm_by_polarisation": {"nearly perpendicular to the bc plane": 1.76, "along b": 1.94, "at 6° from c": 1.95}, "birefringence_at_long_wavelengths": 0.158, "birefringence_at_589_nm": 0.185, "abbe_number": 17, "onset_of_direct_absorption_at_1_per_μm_eV": 4.05, "onset_above_band_gap_eV": 0.0, "onset_of_direct_absorption_at_10_per_μm_eV": 4.1, "direct_absorption_at_589_nm_per_μm": 0, "efficiency_of_an_ideal_solar_cell_0.5_μm_thick_by_direct_absorption_percent": 0.0}, "ground_state": {"method": "r²SCAN+rVV10", "program": "dft", "energy_above_hull_meV_per_atom": 206, "magnetic_order": "none"}, "notes_on_the_results": {"notes": ["Every transition is moved up by 0.74 eV, which makes the least direct gap 4.05 eV, as in HSE06. That is also its band gap.", "The transition across r²SCAN+rVV10's least direct gap, at Γ, is weak: its Kane energy 2|p|²/m is 0.82 eV, as a mean over polarisations. The first transition at that point whose mean Kane energy is 1 eV or more lies 0.81 eV higher. But absorption is strong just above that gap, so the transition across the least direct gap doesn't describe the edge.", "Some polarisation reaches 1 per μm at 4.05 eV, and at 4.17 eV all of them do, a spread of 0.12 eV. The first polarisation lies at 22° from c and the last at 44° from a, 85° apart.", "Up to 11 eV, the mean ε₂, smoothed by 0.1 eV, has 6 peaks, of which the lowest in energy and the most prominent are 2.8 at 4.2 eV, 3.5 at 4.8 eV, 5.1 at 6.0 eV and 1.5 at 7.7 eV."]}, "run_times": {"this_property": ["HSE06 single point with band energies (47 atoms, 15 k-points, bands at 6 k-points): 33 s on 16 vCPUs (AMD EPYC).", "r²SCAN+rVV10 single point with independent-particle optics (47 atoms, 30 k-points, 193 bands, k·p interpolation between the k-points): 35 s on 16 vCPUs (AMD EPYC).", "r²SCAN+rVV10 single point with independent-particle optics (47 atoms, 30 k-points, 1 k-point for the optics, 69 empty bands): 30 s on 16 vCPUs (AMD EPYC).", "Together these used 26 vCPU-minutes."]}}